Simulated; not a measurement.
{"formula": "La5Si3N9", "space_group": "Cmce", "property": "band gap", "method": {"name": "HSE06, without phonons or spin–orbit coupling, but for the values that name the coupling", "program": "dft", "known_error": "In our tests on 150 semiconductors to which it gave 1 to 4 eV, HSE06 missed the measured gap by 0.3 eV on average, and was up to about 1 eV too narrow in ionic ones."}, "notes": ["Coordinates of k are in the reciprocal axes of the conventional cell."], "structure": {"cell": {"a": 10.677, "b": 11.435, "c": 16.032}, "sites": [["La", "8d", 0.2068, 0, 0], ["La", "8f", 0, 0.0038, 0.3863], ["La", "8f", 0, 0.0179, 0.8378], ["La", "16g", 0.2106, 0.2436, 0.6305], ["Si", "8e", 0.25, 0.0357, 0.25], ["Si", "8f", 0, 0.2223, 0.2737], ["Si", "8f", 0, 0.2381, 0.4824], ["N", "8f", 0, 0.1365, 0.0444], ["N", "8f", 0, 0.1626, 0.7056], ["N", "8f", 0, 0.2299, 0.8757], ["N", "16g", 0.1246, 0.1304, 0.2575], ["N", "16g", 0.1312, 0.1471, 0.4996], ["N", "16g", 0.2382, 0.0354, 0.8453]], "relaxed_in": "r²SCAN", "starting_structure": "a calculated one from the Materials Project"}, "values": {"band_gap_eV": 2.92, "gap_type": "direct", "valence_top_at": "zone-boundary point k = (0, 1, 0)", "conduction_bottom_at": "zone-boundary point k = (0, 1, 0)", "least_direct_gap_eV": 2.92, "band_gap_with_spin_orbit_eV": 2.92}, "ground_state": {"method": "r²SCAN", "program": "dft", "energy_above_hull_meV_per_atom": 0, "band_gap_eV": 2.29, "magnetic_order": "none"}, "notes_on_the_results": {"notes": ["Spin–orbit coupling doesn't change the gap in r²SCAN on this structure, and so is taken not to change HSE06's."]}, "run_times": {"this_property": ["HSE06 single point with band energies (68 atoms, 8 k-points, bands at 5 k-points): 89 s on 32 vCPUs (AMD EPYC).", "r²SCAN+SOC single point with band energies (68 atoms, 16 k-points, with a search for the band edges over many further k-points): 2.0 min on 16 vCPUs (AMD EPYC).", "Together these used 79 vCPU-minutes.", "Of these, the runs added for a study of the band edges with spin–orbit coupling (methods run: r²SCAN+SOC) used 32 vCPU-minutes.", "A calculation may also rest on runs that weren't added for it."]}}